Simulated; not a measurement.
{"formula": "Ti2NiZn", "space_group": "P4/mmm", "property": "plasma frequency and Fermi velocity", "method": {"name": "r²SCAN", "program": "The DFT code and BoltzTraP2 26.3.1", "known_error": "In our tests on 28 metals, its plasma frequencies missed the measured ones by 13% in the median and were mostly too high, most of all in the magnets Fe and FeSn, at 1.7 and 2.6 times the measured."}, "notes": ["BoltzTraP2 interpolated the bands from 180 irreducible k-points. The sums over the Fermi surface are at 300 K, without spin–orbit coupling. The plasma frequency is Drude's, unscreened. All electrons are taken to have one mean free path λ, which isn't calculated. Correlations that make electrons heavier are left out.", "These are the figures of the magnetic order that is given, and can change much with that order.", "The remaining notes are on the crystal's structure and ground state.", "r²SCAN can give a metal moments that are too large, or that the real one lacks, and can choose the wrong order."], "values": {"plasma_frequency_eV": 2.76, "rms_fermi_velocity_1e5_m_per_s": 3.04, "resistivity_times_mean_free_path_1e-16_ohm_m2": 21.0, "lowest_plasma_frequency_eV": 1.37, "highest_plasma_frequency_eV": 3.24, "resistivity_times_mean_free_path_along_best_axis_1e-16_ohm_m2": 15.5, "resistivity_times_mean_free_path_along_worst_axis_1e-16_ohm_m2": 70.7}, "structure": {"cell": {"a": 3.059, "c": 6.183}, "sites": [["Ti", "2g", 0, 0, 0.2337], ["Ni", "1c", 0.5, 0.5, 0], ["Zn", "1d", 0.5, 0.5, 0.5]], "relaxed_in": "r²SCAN", "starting_structure": "a calculated one from the Alexandria database"}, "ground_state": {"method": "r²SCAN", "program": "dft", "energy_above_hull_meV_per_atom": 43, "magnetic_order": "antiferromagnetic"}, "notes_on_the_results": {"notes": ["The plasma frequency is 3.24 eV in the ab plane and 1.37 along c, with a root mean square of 2.76. On their own k-mesh, these sums have 0.45 states per eV and atom at the Fermi level.", "The resistivity times λ is 15.5 × 10⁻¹⁶ Ω m² in the ab plane and 70.7 along c, with a harmonic mean of 21.0."]}, "run_times": {"this_property": ["r²SCAN single point with band energies, 3 runs (8 atoms, 1,936 k-points, spin-polarised): from 21 s (bands at 84 k-points) to 34 s (bands at 320 k-points) on 16 vCPUs (Intel Xeon), summing to 81 s.", "BoltzTraP2, band interpolation and Boltzmann transport, 2 runs (8 atoms, 12 bands): 5 s (84 irreducible k-points) and 7 s (180 irreducible k-points) on 4 vCPUs (AMD EPYC).", "Together these used 22 vCPU-minutes."]}}